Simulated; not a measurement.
{"formula": "ScTi2W", "space_group": "P4/mmm", "property": "Bader charges", "method": {"name": "r²SCAN, with Bader's analysis of the density", "program": "our DFT code", "known_error": "In our tests on over 100 crystals, our DFT code's and VASP's mean charges of an element differed by 0.01 e in the median, and by about 0.3 e at most, in perchlorates, where our DFT code's match a calculation with all the electrons."}, "notes": ["A Bader charge is not an oxidation state: in a salt it's usually smaller, and in an alloy it also counts how the atoms share the space.", "Our own script averages the atoms' charges, and gives any maximum of the density on a bond between two like atoms of a non-metal or metalloid to those atoms.", "Electrons between the atoms, as in an electride, count as an atom's unless the density has a maximum there.", "The values leave out spin–orbit coupling.", "The remaining notes are on the crystal's structure and ground state.", "r²SCAN can give a metal moments that are too large, or that the real one lacks, and can choose the wrong order."], "caution": "The crystal's structure or ground state is in some doubt; see the notes after the results.", "structure": {"cell": {"a": 3.272, "c": 6.932}, "sites": [["Sc", "1a", 0, 0, 0], ["Ti", "2h", 0.5, 0.5, 0.2957], ["W", "1b", 0, 0, 0.5]], "relaxed_in": "r²SCAN", "starting_structure": "a calculated one from the Alexandria database"}, "values": {"mean_charges_e": {"Sc": 1.05, "Ti": 0.46, "W": -1.97}, "mean_basin_volumes_Å3": {"Sc": 14.9, "Ti": 16.1, "W": 27.1}}, "ground_state": {"method": "r²SCAN", "program": "our DFT code", "energy_above_hull_meV_per_atom": 114, "magnetic_order": "ferromagnetic", "kind_of_order_is_decided_in_this_method": false}, "notes_on_the_results": {"notes": ["The remaining notes are on the crystal's structure and ground state.", "The magnetic order is undecided, since the lowest states are too close to rank with confidence."]}, "run_times": {"this_property": ["Our DFT code, r²SCAN single point with Bader charges (4 atoms, 2,904 k-points, spin-polarised): 95 s on 4 vCPUs (Intel Xeon)."]}}